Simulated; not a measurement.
{"formula": "ZrB12", "space_group": "Fm-3m", "property": "relaxed structure and ground state", "method": {"name": "vdW-DF3-opt2", "program": "VASP 6.6.1", "in_general": "The crystal is relaxed with density functional theory in VASP, a plane-wave PAW code, using vdW-DF3-opt2, a nonlocal van der Waals functional, with spin. DFT starts from a learned potential's guess (PET-MAD or PET-OMat) where that lies near the starting structure, and from the starting structure too where the guess goes far. A few collinear magnetic orders are tried wherever a moment survives, and the relaxation keeps the starting symmetry unless such an order lowers it. All this is at 0 K, for perfectly ordered crystals, without zero-point energy, spin–orbit coupling or a Hubbard U. VASP gives the energies, forces and stresses, and our own optimiser moves the atoms and the cell, with the stress corrected for the finite cutoff."}, "values": {"volume_Å3_per_atom": 7.74, "density_g_per_cm3": 3.65, "formation_energy_eV_per_atom": -0.238, "band_gap_eV": 0.0, "magnetic_order": "none"}, "structure": {"cell": {"a": 7.384}, "sites": [["Zr", "4a", 0, 0, 0], ["B", "48i", 0.5, 0.1697, 0.1697]], "relaxed_in": "vdW-DF3-opt2", "starting_structure": "a measured one from the Crystallography Open Database", "before_relaxation": {"space_group": "Fm-3m", "cell": {"a": 7.408}, "sites": [["Zr", "4a", 0, 0, 0], ["B", "48i", 0.5, 0.1698, 0.1698]]}}, "measured": ["Measured at 293 K: a = 7.408 Å (Zeitschrift für Kristallographie - New Crystal Structures 217, 301, 2002; COD 8100741). The relaxed volume is 1.0% smaller. In the measured cell, the relaxed fractional coordinates put every atom within 0.01 Å of its measured place."], "notes_on_the_results": {"notes": ["Relaxed ZrB₁₂: space group Fm-3m, 13 atoms in the primitive cell, 7.74 Å³ per atom, 3.65 g/cm³", "Neighbours: Zr has 24 B at 2.74 Å. B has 5 B (1 at 1.68 and 4 at 1.77 Å) and 2 Zr at 2.74 Å.", "Formation energy: −0.238 eV per atom, from hcp Zr (space group P6_3/mmc) and α-rhombohedral B (space group R-3m).", "Magnetism: no moments survive from a start with parallel spins.", "Band gap (vdW-DF3-opt2): none, so it is a metal. The density of states at the Fermi level, averaged over about 0.1 eV, is 0.10 per eV per atom."]}, "run_times": {"this_calculation": ["VASP, vdW-DF3-opt2 single point, 2 runs (13 atoms): 28 s (4×4×4 k-mesh, spin-polarised, light settings) and 46 s (8×8×8 k-mesh) on 16 vCPUs (Intel Xeon).", "The learned potential PET-OMat, finite-difference Hessian to precondition DFT's relaxation (13 atoms): 10 s on 4 vCPUs (AMD EPYC).", "VASP, vdW-DF3-opt2 relaxation (13 atoms, 6×6×6 k-mesh, 3 steps): 60 s on 16 vCPUs (Intel Xeon).", "VASP, vdW-DF3-opt2 single point with band energies (13 atoms, 432 k-points, bands at 51 k-points): 57 s on 16 vCPUs (Intel Xeon).", "Together these used 52 vCPU-minutes."]}}